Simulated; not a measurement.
{"step": "H2O* → OH* + H*", "face": "W(110)", "about": "Part of a network of reactions for the thermal atomic layer deposition of W on itself. The slab was cut from the crystal at rev-vdW-DF2's lattice (a = 3.172 Å), and is 6.7 Å thick, with its lowest 50% of atoms held. In rev-vdW-DF2's tests of this slab with Cl, CO and an adatom, a finer k-mesh than the energies' moved an energy of adsorption by up to 0.04 eV (2.1%), a wider cell (where the site was the same) by 0.010 eV (0.5%), and more held layers by 0.02 eV (0.8%), where the percentages are of those energies' mean size.", "method": "Plane-wave PAW DFT in our DFT code. rev-vdW-DF2 made the structures and vibrations, from starts that learned potentials proposed, and r²SCAN+rVV10, optB88-vdW and RPBE are single points on those structures. optB88-vdW is close kin to rev-vdW-DF2, so their agreement shows little, and RPBE has no dispersion, so it binds large fragments too weakly. A star marks what is adsorbed. Each fragment is alone in its cell on a clean face, where a film that grows is crowded and rough. Energies are electronic, with no zero-point energy unless they say so. The slab is W64, with its lowest 32 atoms held, in a cell of 1.14 nm² by 22.5 Å, with a dipole correction. Its k-mesh is 3×3 for structures and 3×3 for energies, which are extrapolated from a Gaussian smearing of 0.2 eV. Each energy had a search for lower electronic states. rev-vdW-DF2's also tested for a magnet, and the other methods have spin only where it found one. Wavenumbers are with the slab held still, so by the reduced mass the stretch of a bond to one of its atoms is too low, by up to about half where that atom is much the lighter. Reactants and products are each at their lowest found, and apart, from runs that aren't among those timed here. Free molecules and solids were relaxed in rev-vdW-DF2 too, in cells and meshes of their own, and each method has one cutoff for them and the slab. Atoms count as bonded within 1.22 times the sum of their covalent radii plus 0.1 Å, and hollows of different stacking aren't told apart.", "search": "The learned potential PET-MAD began 18 scans and 40 guesses with the bonds half made, and refined the lowest, which it also tried at 24 other places. Another learned potential climbed from 32 copies of the lowest tops. DFT tried 3 of the lowest paths, and a lower one may exist. Moves between sites and conformers are taken to be faster than the step. One calculator jumped between all these structures, which is the likely cause of any warning on its trajectory's energy.", "known_errors": ["Against 15 barriers of small molecules on Ru, Rh, Ir and NiAl, derived from measurements (three are those of functionals that match molecular beams, one of them RPBE), the mean absolute error was 0.41 eV (46% of the mean size) in rev-vdW-DF2, 0.50 (55%) in r²SCAN+rVV10, 0.35 (39%) in optB88-vdW and 0.16 (18%) in RPBE. On average rev-vdW-DF2 put the 7 from the gas 0.56 eV (77%) too low, the 5 splittings on the surface 0.29 eV (31%) too low and the 3 recombinations 0.28 eV (22%) too high. In rev-vdW-DF2, 29 differences between them of over 0.2 eV (0.87 on average) were 58% off, and 86% had the right sign. So rev-vdW-DF2 missed our pass mark (0.2 eV and 25%, with differences under 50% off and 85% right in sign). RPBE met it. Trends between faces are barely tested. No measured case had a halogen, a precursor or a large ligand, or was on Mo or a silicide.", "A random 162 steps were searched again on PET-MAD alone, about three times as hard and from another seed. In rev-vdW-DF2 its top was over 0.1 eV lower (about 14% of a typical barrier) in 24, and that much higher in 11. Only 10 of the lower ones were converged saddles that lead to the products, and those were at most 0.5 eV lower.", "As a test of the program alone, VASP made r²SCAN+rVV10 single points on the same structures for 1099 steps of smaller fragments without spin. Its barriers differed from our DFT code's by a mean 0.004 eV (0.6% of their mean size), and by at most 0.03."], "outcome": "The top is a saddle that was converged on DFT's forces, with a negative curvature along its mode. DFT relaxations from its two sides gave the structures before and after it. Those could stop at 0.05 eV/Å, so either may be a shelf and no true minimum.", "top_above_the_reactants_eV": {"rev-vdW-DF2": 0.46, "r²SCAN+rVV10": 0.44, "optB88-vdW": 0.5, "RPBE": 0.61, "range": "0.17 eV, 34% of their mean size (0.06 eV without RPBE)"}, "top_above_the_free_molecule_eV": {"rev-vdW-DF2": -0.27, "r²SCAN+rVV10": -0.41, "optB88-vdW": -0.22, "RPBE": 0.28, "range": "0.69 eV, 234% of their mean size (0.19 eV without RPBE)", "signs": "differ, but only by RPBE's"}, "reaction_energy_eV": {"rev-vdW-DF2": -1.32, "r²SCAN+rVV10": -1.53, "optB88-vdW": -1.3, "RPBE": -1.08, "range": "0.45 eV, 34% of their mean size (0.23 eV without RPBE)", "signs": "agree"}, "rates": {"about": "By transition-state theory, at kT/h over the highest in free energy of the top and the two sides, with no tunnelling, diffusion or count of equivalent paths. Where two fragments meet, a constant is per site, and is to be multiplied by both coverages. The adsorbate's atoms vibrate harmonically on a rigid slab, with imaginary modes and those under 50 cm⁻¹ raised to that, which understates the entropy of what is loosely bound.", "°C": [200, 300, 400], "forward": {"rev-vdW-DF2_zero_point_change_to_the_top_eV": -0.18, "rev-vdW-DF2_prefactor_over_the_top_at_300_°C_per_s": "1.4e+12", "log10_rate_constant_per_s": {"rev-vdW-DF2": [9.2, 9.7, 10.1], "r²SCAN+rVV10": [9.3, 9.8, 10.2], "optB88-vdW": [8.7, 9.3, 9.8], "RPBE": [7.5, 8.4, 8.9], "range": [1.8, 1.4, 1.3], "range_without_RPBE": [0.6, 0.5, 0.4]}}, "backward": {"rev-vdW-DF2_zero_point_change_to_the_top_eV": -0.07, "rev-vdW-DF2_prefactor_over_the_top_at_300_°C_per_s": "2.3e+13", "log10_rate_constant_per_s": {"rev-vdW-DF2": [-4.9, -1.6, 0.7], "r²SCAN+rVV10": [-6.9, -3.3, -0.8], "optB88-vdW": [-5.2, -1.9, 0.4], "RPBE": [-4.0, -0.9, 1.3], "range": [2.9, 2.4, 2.1], "range_without_RPBE": [2.0, 1.7, 1.5]}}, "from_the_gas": {"about": "Of an ideal gas that is trapped at every collision, and then either leaves or takes this step, on 15 sites a nm².", "collisions_per_site_and_s_at_10_Pa": [19000.0, 17000.0, 16000.0], "log10_chance_per_collision": {"rev-vdW-DF2": [0.0, -0.1, -0.3], "r²SCAN+rVV10": [0.0, 0.0, 0.0], "optB88-vdW": [-0.1, -0.3, -0.5], "RPBE": [-4.8, -4.4, -4.1], "range": [4.8, 4.4, 4.1], "range_without_RPBE": [0.1, 0.3, 0.5]}}}, "in_rev-vdW-DF2": {"apart": {"H2O*": "O to 1 W", "H*": "H to 3 W", "OH*": "O to 3 W"}, "along_the_path": {"before": {"eV_against_the_top_on_the_structures_mesh": -0.27, "parting_O1–H2_Å": 0.98, "bonded": "O to 2 W"}, "top": {"eV_against_the_top_on_the_structures_mesh": 0.0, "parting_O1–H2_Å": 1.18, "bonded": "O to 2 W"}, "after": {"eV_against_the_top_on_the_structures_mesh": -1.64, "parting_O1–H2_Å": 2.68, "bonded": "O to 2 W; H to 2 W"}}, "at_the_top": {"bonds_to_the_slab_Å": {"O1–W(s)": [2.3, 2.33]}, "own_bonds_Å": {"O1–H2": 1.18, "O1–H3": 0.98}, "bader_charge_e": -0.34, "bader_charges_e": {"O1": -1.17, "H2": 0.26, "H3": 0.57}, "work_function_eV": {"clean": 5.02, "with_it": 4.6}, "d_band_centre_of_the_bonded_atoms_when_clean_eV": 0.0, "largest_move_of_a_slab_atom_Å": 0.08, "wavenumbers_cm-1": "1163i 155 190 330 436 635 765 1333 3471", "structure_Å": "O1 0.00 0.00 1.83; H2 0.61 -0.99 1.61; H3 0.13 0.50 2.67; W(s) -1.41 0.39 0.06; W(s) 1.39 0.37 0.00"}}, "notes": ["No barrier was sought between the gas and its adsorbed state."], "run_times": ["a search for a fragment's poses with the learned potential PET-MAD (67 atoms): 95 s on 16 vCPUs (AMD EPYC).", "a search for a step's saddles with the learned potential PET-MAD (67 atoms): 899 s on 16 vCPUs (AMD EPYC).", "rev-vdW-DF2 search for a saddle and its ends in our DFT code, with the learned potential PET-MAD choosing the steps (67 atoms): 1,348 s on 16 vCPUs (AMD EPYC).", "rev-vdW-DF2 relaxation of a slab in our DFT code (64 atoms): 78 s on 16 vCPUs (Intel Xeon).", "rev-vdW-DF2 single point on a slab in our DFT code, with a search for lower electronic states, 3 runs (64 to 67 atoms): 35 to 567 s each on 16 vCPUs (AMD EPYC, Intel Xeon).", "r²SCAN+rVV10 single point on a slab in our DFT code, with a search for lower electronic states, 2 runs (64 to 67 atoms): 178 to 196 s each on 16 vCPUs (Intel Xeon).", "optB88-vdW single point on a slab in our DFT code, with a search for lower electronic states, 2 runs (64 to 67 atoms): 46 to 75 s each on 16 vCPUs (AMD EPYC).", "RPBE single point on a slab in our DFT code, with a search for lower electronic states, 2 runs (64 to 67 atoms): 36 to 60 s each on 16 vCPUs (AMD EPYC).", "searches for saddles and their ends with a learned potential, and not DFT (67 atoms): 16 s on one shared H100.", "rev-vdW-DF2 force constants of an adsorbate by finite differences in our DFT code (67 atoms): 426 s on 16 vCPUs (AMD EPYC)."]}